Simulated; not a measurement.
{"formula": "Pd4Pt", "space_group": "I4/m", "property": "plasma frequency and Fermi velocity", "method": {"name": "r²SCAN", "program": "The DFT code and BoltzTraP2 26.3.1", "known_error": "In our tests on 28 metals, its plasma frequencies missed the measured ones by 13% in the median and were mostly too high, most of all in the magnets Fe and FeSn, at 1.7 and 2.6 times the measured."}, "notes": ["BoltzTraP2 interpolated the bands from 10052 irreducible k-points. The sums over the Fermi surface are at 300 K, without spin–orbit coupling. The plasma frequency is Drude's, unscreened. All electrons are taken to have one mean free path λ, which isn't calculated. Correlations that make electrons heavier are left out.", "These are the figures of the magnetic order that is given, and can change much with that order.", "The remaining notes are on the crystal's structure and ground state.", "The magnetic orders were compared without spin–orbit coupling, which is strong on Pt, and can change which is lowest.", "r²SCAN can give a metal moments that are too large, or that the real one lacks, and can choose the wrong order."], "caution": "The crystal's structure or ground state is in some doubt; see the notes after the results.", "values": {"plasma_frequency_eV": 5.98, "rms_fermi_velocity_1e5_m_per_s": 3.99, "resistivity_times_mean_free_path_1e-16_ohm_m2": 7.16, "lowest_plasma_frequency_eV": 5.93, "highest_plasma_frequency_eV": 6.08, "resistivity_times_mean_free_path_along_best_axis_1e-16_ohm_m2": 7.11, "resistivity_times_mean_free_path_along_worst_axis_1e-16_ohm_m2": 7.19, "spin_polarisation_of_current_percent": 4}, "structure": {"cell": {"a": 6.19, "c": 3.92}, "sites": [["Pd", "8h", 0.2009, 0.3997, 0], ["Pt", "2a", 0, 0, 0]], "relaxed_in": "r²SCAN", "starting_structure": "a calculated one from the Alexandria database"}, "ground_state": {"method": "r²SCAN", "program": "dft", "energy_above_hull_meV_per_atom": 4, "magnetic_order": "ferromagnetic"}, "notes_on_the_results": {"notes": ["The plasma frequency is 5.93 eV in the ab plane and 6.08 along c, with a root mean square of 5.98.", "The resistivity times λ is 7.19 × 10⁻¹⁶ Ω m² in the ab plane and 7.11 along c, with a harmonic mean of 7.16.", "The mean plasma frequency is 4.31 eV for the majority spin and 4.15 eV for the minority spin, which add in squares. In these sums the two spins have 0.21 and 1.09 states per eV and atom, with root-mean-square velocities of 7.15 and 3.02 × 10⁵ m/s. With one relaxation time, the current's spin polarisation is 4%, in favour of the majority spin.", "The remaining notes are on the crystal's structure and ground state.", "Learned potentials relaxed some other structures of this formula and put them higher, and DFT didn't calculate them, so one may still be lower.", "Spin–orbit coupling takes the ground state's density of states at the Fermi level from 1.29 to 1.59 per eV per atom. So large a change may come from a sharp peak, and is then unreliable."]}, "run_times": {"this_property": ["r²SCAN single point with band energies, 28 runs (5 atoms, 1,215 k-points, spin-polarised): from 12 s (bands at 670 k-points) to 50 s (bands at 168 k-points) on 16 vCPUs, summing to 8.4 min.", "BoltzTraP2, band interpolation and Boltzmann transport, 4 runs (5 atoms, 16 bands): from 25 s (168 irreducible k-points) to 88 s (3,162 irreducible k-points) on 4 vCPUs (Intel Xeon), summing to 3.1 min.", "BoltzTraP2, band interpolation and Boltzmann transport (5 atoms, 16 bands, 10,052 irreducible k-points): 6.1 min on 32 vCPUs (Intel Xeon).", "Together these used 5.7 vCPU-hours."]}}